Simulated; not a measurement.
{"formula": "Ca2NiPtO6", "space_group": "P2_1/c", "property": "magnetic ground state among collinear orders", "method": {"name": "r²SCAN+U (U = 2.4 eV on Ni)", "program": "dft", "known_error": "On oxides and halides with a U in our tests, it told rightly whether a magnet has a net moment or is an antiferromagnet in 158 of 184, missed measured ordered moments by 0.3 μB on average, and gave an order to 10 of 11 that really have none. Its competing phases and elements may have used one too. Put on one zero, their energies agreed within 0.13 meV per atom in nine of ten, but about one magnetic run in fifty ended in another state."}, "notes": ["The moments are spins alone, and a site's is that within a sphere whose radius is about 0.4 of its atom's shortest bond.", "A label such as O1 counts that element's sites, in the structure's order.", "The values with spin–orbit coupling rest on a further run, with no atom moved and the spins started along c. All the others leave it out.", "The polarisation is averaged over about 0.1 eV.", "The magnetic orders were compared without spin–orbit coupling, which is strong on Pt, and can change which is lowest."], "caution": "Some of these results are doubtful; see the notes after them.", "structure": {"cell": {"a": 5.353, "b": 5.567, "c": 9.282, "beta": 124.97}, "sites": [["Ca", "4e", 0.2321, 0.0638, 0.7483], ["Ni", "2a", 0, 0, 0], ["Pt", "2d", 0.5, 0, 0.5], ["O", "4e", 0.1517, 0.1945, 0.4509], ["O", "4e", 0.2591, 0.7061, 0.4481], ["O", "4e", 0.3524, 0.0299, 0.2526]], "relaxed_in": "r²SCAN+U (U = 2.4 eV on Ni)", "starting_structure": "a calculated one from the Alexandria database"}, "values": {"magnetic_order": "ferrimagnetic", "kind_of_order_is_decided_in_this_method": true, "net_moment_μB_per_formula_unit": 0.0, "site_moments_μB": {"Ni": 1.55, "Pt": -0.47, "O1": -0.15, "O2": -0.16, "O3": -0.15}, "spin_polarisation_at_fermi_level_percent": 96, "whole_band_gap_of_the_insulating_spin_eV": 2.34, "with_spin_orbit": {"sizes_of_spin_moments_μB": {"Ni": 1.56, "Pt": 0.36, "O": 0.11}, "net_spin_moment_μB_per_formula_unit": 0.43}, "without_it_on_the_same_k_points": {"sizes_of_spin_moments_μB": {"Ni": 1.55, "Pt": 0.47, "O": 0.15}, "net_spin_moment_μB_per_formula_unit": 0.0}, "list_of_orders": [{"order": "the ground state's order (spins opposed in all of the Ni–Pt pairs at 3.82 Å and all at 3.87 Å)", "energy_meV_per_magnetic_atom": -28}, {"order": "spins opposed in half of the Ni–Pt pairs at 3.82 Å and all at 3.87 Å", "energy_meV_per_magnetic_atom": -14.5}, {"order": "spins opposed in half of the Ni–Pt pairs at 3.82 Å, half at 3.87 Å and none of the Ni–Ni pairs at 5.36 Å", "energy_meV_per_magnetic_atom": -14.2}, {"order": "parallel spins (0.6 μB on Pt)", "energy_meV_per_magnetic_atom": 0}]}, "ground_state": {"method": "r²SCAN+U", "program": "dft", "energy_above_hull_meV_per_atom": 59}, "notes_on_the_results": {"notes": ["By their coarse meshes of k-points, the list's energies can be several meV off.", "Spins are opposed in all of the Ni–Pt pairs at 3.80 Å and in all at 3.86 Å. The pairs that O bridges at over 140° are Ni–O–Pt at 3.80 Å (147°) and 3.86 Å (147 to 148°), all opposed.", "This is the lowest state found from 22 collinear starts. The list's distances and energies, per Ni or Pt atom, are from rougher runs with fewer k-points, on the structure relaxed from parallel spins. With the two compared states relaxed and with the full k-points, this state lies 32 meV per Ni or Pt atom below parallel spins. The list leaves out further states, from −13.9 up.", "The electrons with a U may settle in several states, and this is the lowest that a search found in this cell.", "It is a half-metal, with its gap in the spin of the negative moments.", "The crystal comes out as a metal with its U, which suits insulators: a U favours moments, and an order of charges or orbitals that would open a gap can be missed.", "Spin–orbit coupling takes the ground state's density of states at the Fermi level from 0.42 to 0.33 per eV per atom."]}}